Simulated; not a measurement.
{"molecule": "MoFCl5", "what": "How pentachlorofluoromolybdenum ionises, takes up an electron and breaks into ions, in the gas", "formula": "Cl5FMo", "about": "Each species is calculated as one molecule in vacuum, in its lowest form found. Molecules are chosen to fill series, and some have never been made.", "series": ["The ions of MoCl5X, in the gas", "The ions of MoF₆₋ₙClₙ, in the gas", "The ions of MoFClₙ, in the gas", "Ions by the loss of X from MoCl5X, in the gas", "Ions by the loss of F from MoF₆₋ₙClₙ, in the gas", "Ions by the loss of F from MoFClₙ, in the gas", "Ions by the loss of Cl from MoCl5X, in the gas", "Ions by the loss of Cl from MoF₆₋ₙClₙ, in the gas", "Ions by the loss of Cl from MoFClₙ, in the gas"], "method": {"program": "PySCF 2.15.1, with density fitting. Our own code converges most of its orbitals, by direct minimisation, moves the atoms, and does some of its sums in a faster order.", "structures": "Relaxed in ωB97X-D3(BJ) and def2-TZVP (def2-SVP on C and H past 12 atoms), with core potentials beyond Kr, and with diffuse s and p functions for an anion. Differences of its forces gave the harmonic vibrations. Hirshfeld's charges and spins rest on spherical, spin-restricted Hartree–Fock atoms in their ground configurations, with fractional fillings.", "search": "A neutral's shapes, conformers and spins were searched with the learned potential OrbMol-v2, and then with DFT. Each ion was relaxed in its likely spins, first in def2-SVP, from the neutral's structure, from forms that the potential proposed and, with up to 8 atoms, from stretched and bent ones. It's the lowest form that any start reached, even if its bonds changed. Other isomers weren't searched for, and may lie lower.", "energies": "Differences of single points on those structures, with all electrons and scalar relativity (X2C), in x2c-TZVPPall with diffuse s, p and d functions (on H, x2c-TZVPall with a diffuse s). Each electronic state is the lowest found in ωB97X-D3(BJ), and the other methods start from it. Open shells are unrestricted, and so is a singlet where that was found to lower it. The main method is ωB97M-V, whose VV10 term is added after convergence, and B2GP-PLYP is a double hybrid. Each species has the spin that is lowest in ωB97M-V, unless all three other functionals put another lower. PBE0, and r²SCAN more so, tend to spread a hole or an extra electron too widely, which makes such ions too stable. An anion counts only if it holds its electron, in ωB97M-V and at its own structure, since the energy of one that doesn't depends on the basis.", "CCSD(T)": "On BHandHLYP's determinant of the same state, in x2c-QZVPPall with diffuse s to f functions (on H, x2c-TZVPPall with diffuse s and p). The empty orbitals are cut to the natural ones with fillings over about 10⁻⁴, and MP2 adds the rest. The valence is correlated, with the outer core of groups 1 to 12 and the filled d shell of groups 13 and 14. It isn't extrapolated to a complete basis.", "shared_terms": "Every method's value includes the same spin–orbit shift, from two-component X2C with Boettger's screening, in a split-valence basis, with 30% exact and 70% non-collinear Slater exchange, whose spin part is scaled where a transition metal's spin would otherwise change. In tests that scaling itself lowered a state by up to 0.14 eV (2% of an ionisation energy), and which states had it isn't recorded. The shift can also miss much of a degenerate level's lowering, which matters most in small radicals of heavy metals. Adiabatic values and thresholds are for 0 K, with the same unscaled zero-point energies. Vertical ones have none. An affinity is positive where the anion lies below the neutral.", "neutrals_whose_search_was_refined_in_PBE0-D3(BJ)_in_dft": ["MoFCl5", "MoCl5", "MoFCl4"]}, "checks_against_measurements": ["On 24 measured vertical ionisation energies of transition metals' compounds (d⁰ and d¹⁰ halides and oxides, metallocenes and two carbonyls), ωB97M-V is off by a mean of 0.22 eV (2.3%), which passes the limit of 5% that was set beforehand, as do its trends. It had no case like this one, so this counts as unchecked.", "On 23 measured adiabatic ionisation energies of transition metals' compounds (small oxides, carbonyls, Cp compounds and three monofluorides), ωB97M-V is off by a mean of 0.22 eV (2.9%), which passes the limit of 5% that was set beforehand, as do its trends. It had no case like this one, so this counts as unchecked.", "On 36 measured adiabatic electron affinities of transition metals' compounds (mostly oxides and carbonyls, with only two halides), ωB97M-V is off by a mean of 0.20 eV (9.8%), which passes the limit of 12% that was set beforehand, as do its trends. It had no case like this one, so this counts as unchecked.", "On 14 measured vertical detachment energies (two thirds of them of metal halides' closed-shell anions), ωB97M-V is off by a mean of 0.13 eV (2.7%), but that is too few to judge. It gave no value for 1 more. Its mean signed error is -2.0%, and its largest is 0.22 eV. Its differences between related molecules are 17% off, and 5 of the 5 that are clearly not zero have the right sign. The other methods' mean errors are PBE0-D3(BJ) 11.1% on 14, r²SCAN-D4 15.0% on 14, B2GP-PLYP-D3(BJ) 5.4% on 14, CCSD(T) 1.2% on 14.", "On 16 measured thresholds of dissociative ionisation (of halomethanes, three hydrides and three carbonyls), ωB97M-V is off by a mean of 0.25 eV (2.1%), which passes the limit of 3% that was set beforehand, as do its trends. It had no case like this one, so this counts as unchecked.", "Vertical affinities and the other thresholds have no check of their own."], "check_of_the_search": "120 of these molecules, of up to 25 atoms, were drawn at random and calculated again from other starts, with twice the search. Of 63 main-group ones, 59 kept their ionisation energies and adiabatic affinity within 0.05 eV (about 0.5% of an ionisation energy), and in 1 a value changed by over 0.2 eV or only one search found the ion. Of 57 with a transition metal, 54 kept their ionisation energies and adiabatic affinity within 0.05 eV (about 0.5% of an ionisation energy), and in none a value changed by over 0.2 eV or only one search found the ion.", "check_in_a_second_code": "Psi4 1.11 repeated ωB97M-V's single points for 56 small molecules drawn at random, from its own first guess and with no search for the electronic state. Of 99 adiabatic ionisation energies and affinities, 88 agree within 0.02 eV (about 0.2% of an ionisation energy, or 1% of an affinity), and 9 differ by over 0.1 eV. In 8 of those Psi4's total energies are the higher, as they would be if it stopped in a higher state. The median difference is 0.3 meV. ", "doubts": ["Some of these results are doubtful; see the notes after them."], "ionisation": {"vertical_ionisation_energy": {"eV": {"ωB97M-V": 11.27, "PBE0-D3(BJ)": 10.88, "r²SCAN-D4": 10.62, "B2GP-PLYP-D3(BJ)": 11.21, "CCSD(T)": 11.09}, "agreement": "They agree on its sign, and span 0.65 eV (6% of ωB97M-V's).", "of_which_eV": {"spin–orbit": 0.0}}, "adiabatic_ionisation_energy": {"eV": {"ωB97M-V": 10.09, "PBE0-D3(BJ)": 10.04, "r²SCAN-D4": 10.07, "B2GP-PLYP-D3(BJ)": 10.12, "CCSD(T)": 10.15}, "agreement": "They agree on its sign, and span 0.11 eV (1% of ωB97M-V's).", "of_which_eV": {"zero-point": 0.01, "spin–orbit": 0.0}}, "the_ion's_relaxation_from_the_neutral's_structure_in_ωB97M-V_eV": -1.2, "the_orbital_that_is_emptied_in_ωB97M-V": {"percent_on": {"Cl 3p": 100}, "rms_radius_Å": 2.2, "without_that_electron_it_is_a": "doublet"}}, "attachment": {"vertical_electron_affinity": {"eV": {"ωB97M-V": 4.89, "PBE0-D3(BJ)": 4.49, "r²SCAN-D4": 4.09, "B2GP-PLYP-D3(BJ)": 4.21, "CCSD(T)": 4.54}, "agreement": "They agree on its sign, and span 0.80 eV (16% of ωB97M-V's).", "of_which_eV": {"spin–orbit": 0.01}}, "adiabatic_electron_affinity": {"eV": {"ωB97M-V": 5.16, "PBE0-D3(BJ)": 4.74, "r²SCAN-D4": 4.41, "B2GP-PLYP-D3(BJ)": 4.49}, "agreement": "They agree on its sign, and span 0.75 eV (15% of ωB97M-V's).", "no_value": {"CCSD(T)": "Its run crashed, or ran out of time or memory."}, "of_which_eV": {"zero-point": 0.02, "spin–orbit": 0.01}}, "anion's_vertical_detachment_energy": {"eV": {"ωB97M-V": 5.3, "PBE0-D3(BJ)": 4.85, "r²SCAN-D4": 4.41, "B2GP-PLYP-D3(BJ)": 4.5}, "agreement": "They agree on its sign, and span 0.89 eV (17% of ωB97M-V's).", "no_value": {"CCSD(T)": "Its run crashed, or ran out of time or memory."}, "of_which_eV": {"spin–orbit": 0.01}}, "the_ion's_relaxation_from_the_neutral's_structure_in_ωB97M-V_eV": -0.26, "the_extra_electron's_orbital_in_the_relaxed_anion_in_ωB97M-V": {"percent_on": {"Mo 4d": 58, "Cl 3p": 39}, "rms_radius_Å": 1.8, "without_that_electron_it_is_a": "singlet"}}, "breaking": {"a_threshold_is": "The least energy that an electron has to bring, for two parts at rest in their lowest forms. An ion can appear later than that, since no barrier or rate of breaking is calculated, and attachment happens only at the molecule's resonances, which aren't calculated either. A negative threshold means that the step gives out energy. To break a bond into neutrals or an ion pair, an electron usually has to excite the molecule first, which can take several eV more than the energy given. Only the breaks that are listed were calculated, and another, such as one within a ligand or the loss of H2 or HX, may need less.", "breaks": [{"parts": [{"species": "MoCl5", "name": "molybdenum pentachloride", "spins": {"MoCl5": "doublet", "MoCl5⁺": "singlet", "MoCl5⁻": "triplet"}, "in_ωB97M-V_eV": {"adiabatic ionisation energy": 9.47, "adiabatic electron affinity": 4.39}}, {"species": "F", "name": "fluorine atom", "spins": {"F": "doublet", "F⁺": "triplet", "F⁻": "singlet"}, "in_ωB97M-V_eV": {"adiabatic ionisation energy": 17.43, "adiabatic electron affinity": 3.34}}], "thresholds": [{"bond dissociation energy at 0 K": "MoFCl5 → MoCl5 + F", "eV": {"ωB97M-V": 2.51, "PBE0-D3(BJ)": 2.71, "r²SCAN-D4": 3.25, "B2GP-PLYP-D3(BJ)": 2.99, "CCSD(T)": 2.8}, "agreement": "They agree on its sign, and span 0.74 eV (29% of ωB97M-V's).", "of_which_eV": {"zero-point": -0.06, "spin–orbit": -0.02}}, {"dissociative ionisation": "e⁻ + MoFCl5 → MoCl5⁺ + F + 2 e⁻", "eV": {"ωB97M-V": 11.97, "PBE0-D3(BJ)": 11.88, "r²SCAN-D4": 12.14, "B2GP-PLYP-D3(BJ)": 11.87, "CCSD(T)": 11.97}, "agreement": "They agree on its sign, and span 0.27 eV (2% of ωB97M-V's).", "of_which_eV": {"zero-point": -0.05, "spin–orbit": 0.0}, "dissociation_energy_of_MoFCl5⁺_into_these_in_ωB97M-V_eV": 1.89}, {"dissociative ionisation": "e⁻ + MoFCl5 → MoCl5 + F⁺ + 2 e⁻", "eV": {"ωB97M-V": 19.94, "PBE0-D3(BJ)": 20.14, "r²SCAN-D4": 20.78, "B2GP-PLYP-D3(BJ)": 20.36, "CCSD(T)": 20.13}, "agreement": "They agree on its sign, and span 0.84 eV (4% of ωB97M-V's).", "of_which_eV": {"zero-point": -0.06, "spin–orbit": -0.02}, "dissociation_energy_of_MoFCl5⁺_into_these_in_ωB97M-V_eV": 9.85}, {"dissociative attachment": "e⁻ + MoFCl5 → MoCl5⁻ + F", "eV": {"ωB97M-V": -1.89, "PBE0-D3(BJ)": -1.39, "r²SCAN-D4": -0.63, "B2GP-PLYP-D3(BJ)": -0.99, "CCSD(T)": -1.39}, "agreement": "They agree on its sign, and span 1.26 eV (67% of ωB97M-V's).", "of_which_eV": {"zero-point": -0.08, "spin–orbit": -0.01}, "dissociation_energy_of_MoFCl5⁻_into_these_in_ωB97M-V_eV": 3.27}, {"dissociative attachment": "e⁻ + MoFCl5 → MoCl5 + F⁻", "eV": {"ωB97M-V": -0.83, "PBE0-D3(BJ)": -0.51, "r²SCAN-D4": -0.03, "B2GP-PLYP-D3(BJ)": -0.36, "CCSD(T)": -0.54}, "agreement": "They leave its sign open, as one is within 0.05 eV of zero, and span 0.80 eV (96% of ωB97M-V's).", "of_which_eV": {"zero-point": -0.06, "spin–orbit": -0.02}, "dissociation_energy_of_MoFCl5⁻_into_these_in_ωB97M-V_eV": 4.33}, {"ion pair": "e⁻ + MoFCl5 → MoCl5⁺ + F⁻ + e⁻", "eV": {"ωB97M-V": 8.64, "PBE0-D3(BJ)": 8.66, "r²SCAN-D4": 8.85, "B2GP-PLYP-D3(BJ)": 8.52, "CCSD(T)": 8.62}, "agreement": "They agree on its sign, and span 0.33 eV (4% of ωB97M-V's).", "of_which_eV": {"zero-point": -0.05, "spin–orbit": 0.0}}]}, {"parts": [{"species": "MoFCl4", "name": "tetrachlorofluoromolybdenum", "spins": {"MoFCl4": "doublet", "MoFCl4⁺": "singlet", "MoFCl4⁻": "triplet"}, "in_ωB97M-V_eV": {"adiabatic ionisation energy": 9.55, "adiabatic electron affinity": 4.24}}, {"species": "Cl", "name": "chlorine atom", "spins": {"Cl": "doublet", "Cl⁺": "triplet", "Cl⁻": "singlet"}, "in_ωB97M-V_eV": {"adiabatic ionisation energy": 12.99, "adiabatic electron affinity": 3.59}}], "thresholds": [{"bond dissociation energy at 0 K": "MoFCl5 → MoFCl4 + Cl", "eV": {"ωB97M-V": 0.98, "PBE0-D3(BJ)": 1.34, "r²SCAN-D4": 1.75, "B2GP-PLYP-D3(BJ)": 1.63, "CCSD(T)": 1.33}, "agreement": "They agree on its sign, and span 0.77 eV (79% of ωB97M-V's).", "of_which_eV": {"zero-point": -0.03, "spin–orbit": -0.05}}, {"dissociative ionisation": "e⁻ + MoFCl5 → MoFCl4⁺ + Cl + 2 e⁻", "eV": {"ωB97M-V": 10.53, "PBE0-D3(BJ)": 10.63, "r²SCAN-D4": 10.75, "B2GP-PLYP-D3(BJ)": 10.65, "CCSD(T)": 10.6}, "agreement": "They agree on its sign, and span 0.22 eV (2% of ωB97M-V's).", "of_which_eV": {"zero-point": -0.02, "spin–orbit": -0.04}, "dissociation_energy_of_MoFCl5⁺_into_these_in_ωB97M-V_eV": 0.44}, {"dissociative ionisation": "e⁻ + MoFCl5 → MoFCl4 + Cl⁺ + 2 e⁻", "eV": {"ωB97M-V": 13.97, "PBE0-D3(BJ)": 14.31, "r²SCAN-D4": 14.78, "B2GP-PLYP-D3(BJ)": 14.52, "CCSD(T)": 14.23}, "agreement": "They agree on its sign, and span 0.81 eV (6% of ωB97M-V's).", "of_which_eV": {"zero-point": -0.03, "spin–orbit": -0.02}, "dissociation_energy_of_MoFCl5⁺_into_these_in_ωB97M-V_eV": 3.88}, {"dissociative attachment": "e⁻ + MoFCl5 → MoFCl4⁻ + Cl", "eV": {"ωB97M-V": -3.25, "PBE0-D3(BJ)": -2.62, "r²SCAN-D4": -1.97, "B2GP-PLYP-D3(BJ)": -2.26, "CCSD(T)": -2.75}, "agreement": "They agree on its sign, and span 1.28 eV (39% of ωB97M-V's).", "of_which_eV": {"zero-point": -0.06, "spin–orbit": -0.04}, "dissociation_energy_of_MoFCl5⁻_into_these_in_ωB97M-V_eV": 1.91}, {"dissociative attachment": "e⁻ + MoFCl5 → MoFCl4 + Cl⁻", "eV": {"ωB97M-V": -2.6, "PBE0-D3(BJ)": -2.18, "r²SCAN-D4": -1.82, "B2GP-PLYP-D3(BJ)": -1.88, "CCSD(T)": -2.19}, "agreement": "They agree on its sign, and span 0.78 eV (30% of ωB97M-V's).", "of_which_eV": {"zero-point": -0.03, "spin–orbit": -0.01}, "dissociation_energy_of_MoFCl5⁻_into_these_in_ωB97M-V_eV": 2.56}, {"ion pair": "e⁻ + MoFCl5 → MoFCl4⁺ + Cl⁻ + e⁻", "eV": {"ωB97M-V": 6.94, "PBE0-D3(BJ)": 7.11, "r²SCAN-D4": 7.18, "B2GP-PLYP-D3(BJ)": 7.14, "CCSD(T)": 7.08}, "agreement": "They agree on its sign, and span 0.24 eV (3% of ωB97M-V's).", "of_which_eV": {"zero-point": -0.02, "spin–orbit": 0.0}}]}], "notes": ["In ωB97M-V the lowest dissociative ionisation here is e⁻ + MoFCl5 → MoFCl4⁺ + Cl + 2 e⁻, at 10.53 eV. It's the lowest in the other methods too.", "In ωB97M-V the lowest dissociative attachment here is e⁻ + MoFCl5 → MoFCl4⁻ + Cl, at -3.25 eV. It's the lowest in the other methods too."]}, "structures": [{"species": "MoFCl5", "spin": "singlet", "in_ωB97X-D3(BJ)": {"parts": [{"part": "Mo", "count": 1, "Hirshfeld_charge_e": 0.79}, {"part": "F", "count": 1, "distances_Å": {"Mo–F": 1.84}, "Hirshfeld_charge_e": -0.2}, {"part": "Cl", "count": 1, "distances_Å": {"Mo–Cl": 2.245}, "Hirshfeld_charge_e": -0.11}, {"part": "Cl", "count": 4, "distances_Å": {"Mo–Cl": 2.262}, "Hirshfeld_charge_e": -0.12}], "angles_degrees": {"Cl–Mo–Cl": [90, 91, 92, 177], "Cl–Mo–F": [88, 89, 180]}, "zero_point_energy_eV": 0.25, "harmonic_wavenumbers_cm⁻¹": "57 62 67 176 178 179 211 244 247 325 363 412 412 431 667", "atoms_Å": "Mo 0.000 0.000 0.000; F -0.530 -0.133 1.757; Cl 0.635 0.167 -2.147; Cl 0.361 -2.233 -0.005; Cl 2.119 0.333 0.716; Cl -2.151 -0.342 -0.608; Cl -0.387 2.225 0.111"}}, {"species": "MoFCl5⁺", "spin": "doublet", "⟨S²⟩_in_ωB97M-V": 0.76, "starts_relaxed": {"by the learned potential": 17, "by DFT": 8}, "in_ωB97X-D3(BJ)": {"parts": [{"part": "Mo", "count": 1, "Hirshfeld_charge_e": 0.81, "Hirshfeld_spin": 0.01}, {"part": "F", "count": 1, "distances_Å": {"Mo–F": 1.819}, "Hirshfeld_charge_e": -0.15, "Hirshfeld_spin": 0.0}, {"part": "Cl", "count": 1, "distances_Å": {"Mo–Cl": 2.194}, "Hirshfeld_charge_e": 0.03, "Hirshfeld_spin": -0.01}, {"part": "Cl", "count": 2, "distances_Å": {"Mo–Cl": 2.165}, "Hirshfeld_charge_e": 0.08, "Hirshfeld_spin": 0.0}, {"part": "Cl", "count": 2, "distances_Å": {"Mo–Cl": 2.411}, "Hirshfeld_charge_e": 0.07, "Hirshfeld_spin": 0.51}], "angles_degrees": {"Cl–Mo–Cl": [63, 88, 93, 95, 111, 156], "Cl–Mo–F": [83, 91, 169]}, "zero_point_energy_eV": 0.263, "harmonic_wavenumbers_cm⁻¹": "49 107 119 134 164 182 227 250 257 259 363 455 475 488 713", "atoms_Å": "Mo 0.000 0.000 0.000; F -0.666 -0.029 1.692; Cl 0.464 0.285 -2.126; Cl -0.046 -2.162 -0.105; Cl 1.925 0.687 0.715; Cl -2.330 0.205 -0.584; Cl -0.937 2.220 -0.005"}}, {"species": "MoFCl5⁻", "spin": "doublet", "⟨S²⟩_in_ωB97M-V": 0.76, "starts_relaxed": {"by the learned potential": 17, "by DFT": 7}, "in_ωB97X-D3(BJ)": {"parts": [{"part": "Mo", "count": 1, "Hirshfeld_charge_e": 0.66, "Hirshfeld_spin": 0.79}, {"part": "F", "count": 1, "distances_Å": {"Mo–F": 1.835}, "Hirshfeld_charge_e": -0.23, "Hirshfeld_spin": -0.01}, {"part": "Cl", "count": 1, "distances_Å": {"Mo–Cl": 2.291}, "Hirshfeld_charge_e": -0.24, "Hirshfeld_spin": -0.01}, {"part": "Cl", "count": 4, "distances_Å": {"Mo–Cl": 2.331}, "Hirshfeld_charge_e": -0.3, "Hirshfeld_spin": 0.06}], "angles_degrees": {"Cl–Mo–Cl": [90, 91, 179], "Cl–Mo–F": [89, 90, 180]}, "zero_point_energy_eV": 0.234, "harmonic_wavenumbers_cm⁻¹": "77 101 102 161 164 177 178 218 221 301 315 360 361 389 656", "atoms_Å": "Mo 0.000 0.000 0.000; F -0.315 -0.049 1.808; Cl 0.387 0.059 -2.257; Cl 0.519 -2.272 0.048; Cl 2.232 0.517 0.428; Cl -2.243 -0.513 -0.373; Cl -0.523 2.271 -0.008"}}], "notes_on_the_results": {"doubts": ["ωB97M-V is 0.50 eV from CCSD(T) for e⁻ + MoFCl5 → MoFCl4⁻ + Cl (and over 0.35 eV for 2 more thresholds), so the main value is unsure.", "CCSD(T) is unsure, since its triples move it by 1.29 eV for e⁻ + MoFCl5 → MoFCl4⁻ + Cl (and over 0.6 eV for the vertical electron affinity and 7 more thresholds).", "ωB97M-V lies 0.44 eV outside the other functionals' range for the anion's vertical detachment energy (and over 0.3 eV for the adiabatic electron affinity), so the main value is unsure. In smaller compounds of transition metals where it did so, CCSD(T) usually lay towards the others.", "In the reference determinant of B2GP-PLYP-D3(BJ), MoFCl5⁺ at the neutral's structure is a mixture of spins (⟨S²⟩ is 0.98, against 0.75 for a pure doublet), which makes B2GP-PLYP-D3(BJ) less sure."]}, "run_times": ["ωB97X-D3(BJ) relaxations of a neutral species, with its vibrations, and its single points in four functionals and with spin–orbit coupling, and its ions at that structure, its Hartree–Fock orbitals and its dipole in small fields, in PySCF, 3 runs (6 to 7 atoms): 1,125 to 1,395 s each on 8 vCPUs (AMD EPYC, Intel Xeon).", "CCSD(T) in a quadruple-zeta basis, in PySCF, 17 runs (6 to 7 atoms): 463 to 11,322 s each on 32 vCPUs (AMD EPYC, Intel Xeon).", "search over the ions' shapes, conformers and spins, with the learned potential OrbMol-v2, 3 runs (6 to 7 atoms): 33 to 51 s each on 4 vCPUs (AMD EPYC).", "ωB97X-D3(BJ) relaxations of a cation, with its vibrations, and its single points in four functionals and with spin–orbit coupling, in PySCF, 3 runs (6 to 7 atoms): 1,907 to 2,586 s each on 8 vCPUs (AMD EPYC).", "ωB97X-D3(BJ) relaxations of an anion, with its vibrations, and its single points in four functionals and with spin–orbit coupling, in PySCF, 3 runs (6 to 7 atoms): 1,688 to 1,969 s each on 8 vCPUs (AMD EPYC, Intel Xeon).", "CCSD(T) in a quadruple-zeta basis, in PySCF, with no result as it passed its time limit: 21,604 s on 32 vCPUs (Intel Xeon).", "CCSD(T) in a quadruple-zeta basis, in PySCF, with no result as it passed its time limit: 21,604 s on 60 vCPUs (Intel Xeon).", "ωB97X-D3(BJ) relaxations of a neutral species, with its vibrations, and its single points in four functionals and with spin–orbit coupling, and its ions at that structure, its Hartree–Fock orbitals and its dipole in small fields, in PySCF, 2 runs (1 atoms): 14 to 20 s each on 4 vCPUs (AMD EPYC).", "CCSD(T) in a quadruple-zeta basis, in PySCF, 6 runs (1 atoms): 6 to 10 s each on 4 vCPUs (AMD EPYC).", "ωB97X-D3(BJ) relaxations of a cation, with its vibrations, and its single points in four functionals and with spin–orbit coupling, in PySCF, 2 runs (1 atoms): 10 to 14 s each on 4 vCPUs (AMD EPYC).", "ωB97X-D3(BJ) relaxations of an anion, with its vibrations, and its single points in four functionals and with spin–orbit coupling, in PySCF, 2 runs (1 atoms): 13 s each on 4 vCPUs (AMD EPYC)."]}